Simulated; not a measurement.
{"material": "amorphous SiO₂/largely crystalline HfO₂ with an oxide layer of 50% Na and 50% Tc, at 10.9×10¹⁴ cations/cm²", "family": "thinner and thicker dipole layers between amorphous silica and largely crystalline hafnia", "design": {"dopant": "Na", "codopant": "Tc", "share": 50, "cations": 12}, "added_cations_1e14_per_cm2": {"Na": 5.44, "Tc": 5.44}, "method": "Learned potentials made this structure. NEP89 quenched the two films, and PET-MAD relaxed them, and then, with every mass set to 25 u, melted the middle of the stack at 5000 K, held it at 3200 K for 4.5 ps, cooled it to 1400 K in 9 ps and then to 100 K, and relaxed it. r²SCAN at 500 eV (PAW, Γ point, dipole correction) then relaxed it for up to 12 steps, towards 0.12 eV/Å. Atoms tagged 0 stayed where the potentials put them, and those tagged 2 moved as one body. The undoped stacks' and crystalline oxides' values were calculated beforehand in the DFT code, with the same PAW files. A threshold shift is the vacuum step of a blank, which is the same stack with a layer of HfO₂, less this stack's. In trials with Tc alone, at eight cations a cell, no chain of bonds joined the silica to the hafnia in 8 of 11 cells. The shift of such a cell is that of two separate faces with the oxide between them, and not of a bonded gate stack. The blank's layer has as many cations as this one. What HSE06 adds to the blank is taken from a blank with eight. No cell was tested for whether bonds still join the silica to the hafnia.", "check_against_measurements": "At this dose the method failed its check. With La, Al and Y, mean shifts from the blank were 0.37 V off, where predicting no shift gives 0.29, though the three came out in the measured order. From the stack with no layer, which wasn't the check's zero, they were 0.20 V off. The measured values were interpolated or scaled from other doses, and the other elements and quantities are unchecked at this one. No measured shift was compared for Na. No measured shift was compared for Tc.", "limits": "There is no silicon channel, gate metal or fixed charge, and the layer was put at the interface by hand. The potentials have no explicit long-range electrostatics. PET-MAD's energies favour large dipoles more than r²SCAN's do, so it probably exaggerates differences between layers. The slab's free faces can set its gap. The melt's height is fixed by an assumed volume for each oxide, which the added thickness mostly repeats.", "note": "This is one small glass. Its step scatters from glass to glass by 0.6 to 1.2 V, depending on the layer, so only the mean of many is a prediction. A state's shares are as the DFT code divides it among the atoms, and another division would give other shares.", "zero_of_the_shifts": "The blank only adds HfO₂ to HfO₂, which should shift nothing, yet its vacuum step lies 0.41 ± 0.05 V from that of the stack with no layer, for an unknown cause. So the zero of these shifts is unsure by about that much, and those from the blank were mostly more negative than the measured ones.", "left_out_of_the_mean_because": "the gap was under 0.2 eV", "r2SCAN": {"vacuum_step_hafnia_less_silica_eV": 1.292, "slab_gap_eV": 0.023, "highest_filled_state_shares": {"O": 0.95, "Si": 0.0, "Hf": 0.04, "Na": 0.01, "Tc": 0.0}, "lowest_empty_state_shares": {"O": 0.44, "Si": 0.02, "Hf": 0.0, "Na": 0.01, "Tc": 0.53}, "threshold_shift_V": -3.019, "largest_force_left_eV_per_angstrom": 0.779, "dopants": {"Na": {"effective_coordination_number": 4.27, "oxygen_bond_angstrom": 2.378, "share_of_its_oxygens_on_Si": 0.4, "share_of_its_oxygens_on_Hf": 0.32}, "Tc": {"effective_coordination_number": 3.98, "oxygen_bond_angstrom": 1.729, "share_of_its_oxygens_on_Si": 0.16, "share_of_its_oxygens_on_Hf": 0.12}}, "Si_O_Si_bridges": 44, "oxygens_on_one_Si": 8, "O_O_bonds": 0}, "structure_from_the_learned_potentials": {"cell_angstrom": [10.5, 10.5, 32.0], "elements": "O O O Si O Si Si Si Si O O O Si O O Si O O Si O Si O O Si O Si O Si O Si O O O O O Si O O Si O Si O O O O O O Si O O O O O O O Si O Si Si Si Si O Si O O O O O Si O O O O Hf O Hf Hf O O O O O O O O O Hf Hf O O O Hf O Hf O O O O Hf O Hf O O O Hf O Hf Hf O O O O Hf Hf Hf O Hf Hf O Hf O O O Hf Hf Hf O O O Hf O Hf O O O O O O O O Hf O O O O Na Na Tc Tc O O O O Tc Na O O O Na O Tc Na O O O O Tc O O O O Na O O O Tc O O O O", "tags": "101001111001011111000011000010001111110101010010000100011110101101010100221221221222211121211122222122112111212212211112111122121221112121111222111111111111111111111111111111111111", "positions_angstrom": [[2.917, 5.446, 10.005], [8.64, 5.703, 7.5], [2.342, 9.841, 9.064], [5.654, 4.928, 6.69], [6.681, 10.021, 8.8], [6.032, 0.957, 9.058], [4.74, 3.558, 19.341], [2.559, 6.465, 11.251], [1.569, 4.82, 9.236], [6.353, 4.644, 8.137], [8.553, 8.902, 7.382], [6.472, 6.541, 21.251], [1.719, 0.686, 8.481], [0.75, 2.204, 12.393], [9.796, 4.324, 12.364], [9.291, 10.187, 11.381], [4.656, 0.826, 9.945], [0.383, 10.353, 11.626], [2.967, 1.622, 5.912], [2.766, 3.223, 5.601], [8.082, 9.222, 8.879], [2.188, 3.916, 7.97], [7.904, 7.806, 9.67], [1.39, 1.118, 11.418], [8.873, 7.211, 5.353], [7.969, 4.474, 8.347], [9.904, 9.843, 5.341], [2.728, 4.519, 6.554], [1.989, 10.49, 15.926], [0.227, 0.651, 5.882], [0.451, 7.987, 6.722], [4.494, 1.259, 5.418], [7.397, 3.473, 12.012], [9.098, 10.124, 9.761], [8.45, 4.472, 9.866], [2.906, 8.376, 9.274], [1.436, 1.538, 9.825], [8.331, 0.875, 11.971], [8.563, 2.838, 5.959], [2.944, 0.995, 11.874], [8.208, 5.837, 5.929], [6.988, 1.9, 9.964], [2.876, 1.287, 7.506], [5.677, 1.479, 12.2], [8.455, 3.114, 7.573], [5.592, 3.574, 5.825], [4.496, 8.601, 15.615], [9.53, 8.482, 6.168], [0.432, 0.506, 7.498], [6.58, 5.996, 5.882], [1.726, 0.815, 5.22], [2.018, 7.818, 10.521], [4.114, 5.325, 6.816], [0.811, 6.047, 8.509], [7.326, 1.817, 5.544], [7.846, 7.6, 11.275], [4.556, 9.556, 12.065], [4.466, 0.578, 11.579], [4.827, 8.124, 11.383], [1.43, 6.865, 7.257], [7.136, 1.925, 11.596], [1.761, 5.754, 6.106], [8.506, 4.572, 11.478], [0.819, 4.05, 10.373], [8.563, 4.352, 5.273], [3.975, 6.868, 11.978], [5.712, 1.647, 7.657], [4.453, 8.276, 9.797], [5.797, 2.002, 6.086], [6.34, 7.816, 11.746], [2.737, 7.598, 7.887], [9.898, 2.016, 5.578], [8.126, 2.958, 24.967], [9.599, 9.957, 26.351], [9.513, 1.291, 22.431], [9.601, 2.957, 26.352], [1.762, 8.207, 25.248], [9.046, 6.399, 21.044], [0.395, 4.705, 26.719], [2.875, 6.457, 24.964], [4.597, 0.087, 17.683], [5.596, 6.459, 24.77], [8.454, 1.208, 26.78], [3.203, 4.707, 26.778], [8.124, 6.46, 24.968], [1.961, 1.564, 18.536], [0.213, 2.851, 22.736], [5.435, 6.934, 19.446], [0.394, 8.208, 26.722], [4.975, 3.231, 17.691], [5.595, 9.957, 24.77], [5.44, 9.76, 22.778], [3.976, 10.34, 21.54], [7.954, 8.145, 21.305], [0.349, 2.956, 24.764], [5.643, 1.207, 26.727], [2.877, 2.957, 24.963], [8.455, 8.209, 26.78], [4.349, 2.956, 26.354], [6.437, 9.68, 21.065], [7.012, 1.208, 25.255], [3.202, 1.208, 26.777], [1.071, 3.27, 20.834], [7.115, 7.904, 19.282], [7.014, 4.708, 25.254], [1.57, 8.312, 23.108], [5.173, 6.25, 22.748], [0.188, 9.946, 22.432], [0.346, 9.956, 24.765], [4.23, 8.095, 22.924], [0.347, 6.458, 24.765], [8.456, 4.71, 26.779], [7.8, 4.803, 21.461], [7.01, 8.209, 25.257], [1.764, 4.706, 25.248], [1.448, 1.238, 23.132], [0.022, 6.439, 22.584], [2.852, 8.404, 21.404], [3.921, 6.552, 20.932], [4.346, 9.957, 26.355], [4.761, 2.145, 20.135], [6.931, 0.796, 19.346], [1.463, 4.682, 23.051], [2.605, 4.961, 21.261], [1.763, 1.208, 25.248], [9.6, 6.458, 26.351], [9.891, 1.479, 19.376], [5.644, 4.707, 26.724], [10.348, 9.253, 14.572], [4.347, 6.456, 26.354], [5.598, 2.956, 24.77], [5.108, 0.136, 19.724], [9.033, 9.844, 20.934], [6.648, 1.014, 22.92], [3.202, 8.207, 26.776], [6.859, 8.241, 23.134], [0.394, 1.208, 26.719], [4.048, 4.636, 22.568], [9.544, 8.209, 22.752], [6.736, 4.83, 23.13], [7.826, 1.021, 21.175], [2.874, 9.958, 24.964], [8.123, 9.958, 24.967], [5.642, 8.207, 26.729], [10.337, 9.586, 17.404], [4.891, 2.603, 22.658], [3.601, 3.04, 9.808], [6.361, 3.419, 16.537], [3.187, 6.331, 16.507], [0.252, 3.703, 18.109], [5.792, 3.748, 14.957], [5.828, 4.716, 19.693], [2.102, 7.626, 16.745], [0.298, 10.284, 15.886], [4.656, 4.833, 13.375], [7.271, 2.012, 16.518], [2.862, 3.79, 12.127], [1.356, 9.626, 20.853], [0.041, 7.476, 13.332], [6.918, 9.663, 16.302], [5.268, 10.024, 16.128], [1.991, 9.574, 18.424], [10.048, 1.29, 15.716], [4.612, 6.437, 17.578], [1.424, 6.603, 21.134], [5.077, 0.7, 14.929], [0.712, 2.517, 19.189], [4.198, 8.648, 19.583], [1.194, 4.214, 14.187], [9.463, 4.56, 22.672], [3.247, 4.164, 19.532], [8.262, 9.739, 18.323], [8.204, 6.138, 11.819], [3.588, 6.114, 14.856], [2.357, 4.941, 16.923], [1.177, 4.025, 12.534], [7.344, 4.684, 17.024], [7.979, 2.981, 20.858], [8.84, 8.71, 11.961], [1.437, 6.01, 12.283]]}, "structure_after_r2SCAN": {"cell_angstrom": [10.5, 10.5, 32.0], "elements": "O O O Si O Si Si Si Si O O O Si O O Si O O Si O Si O O Si O Si O Si O Si O O O O O Si O O Si O Si O O O O O O Si O O O O O O O Si O Si Si Si Si O Si O O O O O Si O O O O Hf O Hf Hf O O O O O O O O O Hf Hf O O O Hf O Hf O O O O Hf O Hf O O O Hf O Hf Hf O O O O Hf Hf Hf O Hf Hf O Hf O O O Hf Hf Hf O O O Hf O Hf O O O O O O O O Hf O O O O Na Na Tc Tc O O O O Tc Na O O O Na O Tc Na O O O O Tc O O O O Na O O O Tc O O O O", "tags": "101001111001011111000011000010001111110101010010000100011110101101010100221221221222211121211122222122112111212212211112111122121221112121111222111111111111111111111111111111111111", "positions_angstrom": [[2.944, 5.45, 9.998], [8.64, 5.703, 7.5], [2.348, 9.847, 9.048], [5.654, 4.928, 6.69], [6.681, 10.021, 8.8], [6.021, 0.957, 9.07], [3.893, 3.982, 19.545], [2.617, 6.496, 11.226], [1.583, 4.826, 9.234], [6.353, 4.644, 8.137], [8.553, 8.902, 7.382], [5.455, 7.098, 21.328], [1.719, 0.686, 8.481], [0.593, 2.31, 12.292], [9.753, 4.713, 12.307], [9.334, 10.058, 11.395], [4.638, 0.841, 9.953], [0.406, 10.364, 11.662], [2.967, 1.622, 5.912], [2.766, 3.223, 5.601], [8.082, 9.222, 8.879], [2.188, 3.916, 7.97], [7.845, 7.793, 9.637], [1.331, 1.185, 11.409], [8.873, 7.211, 5.353], [7.969, 4.474, 8.347], [9.904, 9.843, 5.341], [2.728, 4.519, 6.554], [1.134, 11.264, 15.602], [0.227, 0.651, 5.882], [0.451, 7.987, 6.722], [4.494, 1.259, 5.418], [7.538, 3.334, 12.045], [9.149, 10.05, 9.765], [8.447, 4.446, 9.859], [2.934, 8.395, 9.258], [1.376, 1.537, 9.803], [8.296, 0.684, 11.961], [8.563, 2.838, 5.959], [2.907, 1.195, 11.842], [8.208, 5.837, 5.929], [6.992, 1.867, 9.987], [2.876, 1.287, 7.506], [5.699, 1.398, 12.217], [8.455, 3.114, 7.573], [5.592, 3.574, 5.825], [3.648, 9.189, 15.636], [9.53, 8.482, 6.168], [0.432, 0.506, 7.498], [6.58, 5.996, 5.882], [1.726, 0.815, 5.22], [2.058, 7.83, 10.501], [4.114, 5.325, 6.816], [0.811, 6.047, 8.509], [7.326, 1.817, 5.544], [7.768, 7.594, 11.248], [4.294, 9.596, 12.044], [4.402, 0.63, 11.594], [4.818, 8.232, 11.375], [1.43, 6.865, 7.257], [7.176, 1.818, 11.62], [1.761, 5.754, 6.106], [8.407, 4.598, 11.478], [0.836, 4.074, 10.376], [8.563, 4.352, 5.273], [4.051, 6.895, 11.949], [5.712, 1.647, 7.657], [4.48, 8.309, 9.77], [5.797, 2.002, 6.086], [6.364, 8.204, 11.725], [2.737, 7.598, 7.887], [9.898, 2.016, 5.578], [7.083, 3.409, 25.041], [8.556, 10.408, 26.426], [8.474, 1.771, 22.51], [8.558, 3.408, 26.426], [0.719, 8.658, 25.322], [8.01, 6.845, 21.108], [-0.648, 5.156, 26.793], [1.832, 6.908, 25.038], [3.781, 0.663, 17.665], [4.553, 6.91, 24.844], [7.411, 1.659, 26.854], [2.16, 5.158, 26.852], [7.081, 6.911, 25.042], [1.46, 1.717, 19.01], [-0.788, 3.303, 22.813], [4.496, 7.471, 19.518], [-0.648, 8.658, 26.796], [4.263, 3.662, 17.91], [4.552, 10.408, 24.845], [4.408, 10.22, 22.854], [2.945, 10.733, 21.566], [6.97, 8.618, 21.403], [-0.694, 3.407, 24.838], [4.6, 1.658, 26.801], [1.834, 3.408, 25.037], [7.412, 8.66, 26.854], [3.306, 3.407, 26.428], [5.425, 10.159, 21.127], [5.97, 1.659, 25.33], [2.159, 1.659, 26.851], [0.167, 3.701, 20.9], [6.182, 8.394, 19.321], [5.971, 5.159, 25.328], [0.567, 8.804, 23.178], [4.163, 6.728, 22.821], [-0.834, 10.41, 22.519], [-0.697, 10.407, 24.839], [3.21, 8.55, 23.011], [-0.696, 6.908, 24.839], [7.413, 5.161, 26.853], [6.749, 5.25, 21.464], [5.968, 8.659, 25.331], [0.721, 5.156, 25.322], [0.412, 1.667, 23.185], [-1.033, 6.829, 22.65], [1.801, 8.832, 21.531], [2.896, 7.03, 20.959], [3.303, 10.408, 26.429], [3.97, 2.58, 20.343], [5.982, 1.154, 19.391], [0.425, 5.137, 23.104], [1.611, 5.421, 21.332], [0.72, 1.658, 25.322], [8.557, 6.908, 26.425], [9.259, 1.798, 19.424], [4.601, 5.157, 26.798], [9.941, 9.311, 14.468], [3.304, 6.907, 26.428], [4.556, 3.407, 24.844], [4.094, 0.555, 19.775], [8.026, 10.335, 21.018], [5.613, 1.475, 23.007], [2.159, 8.658, 26.85], [5.837, 8.731, 23.21], [-0.648, 1.659, 26.793], [3.016, 5.126, 22.647], [8.544, 8.641, 22.811], [5.707, 5.287, 23.147], [6.8, 1.498, 21.305], [1.831, 10.408, 25.038], [7.08, 10.409, 25.041], [4.6, 8.658, 26.803], [9.455, 10.348, 17.086], [3.96, 3.13, 22.742], [3.59, 3.13, 10.159], [5.722, 3.997, 16.89], [2.294, 7.0, 16.687], [-0.137, 3.768, 17.996], [5.225, 4.671, 15.39], [4.927, 5.174, 19.932], [1.365, 8.362, 17.108], [-0.486, 10.73, 15.491], [3.878, 5.46, 13.858], [6.598, 2.597, 16.597], [2.793, 3.831, 12.256], [0.305, 10.034, 20.923], [0.224, 7.335, 13.671], [6.084, 10.235, 16.321], [4.44, 10.615, 16.121], [0.662, 10.0, 18.65], [9.044, 1.455, 14.802], [3.848, 6.901, 17.562], [0.392, 7.034, 21.229], [4.26, 1.294, 14.915], [0.131, 2.762, 19.303], [3.291, 9.117, 19.539], [0.996, 4.256, 14.203], [8.425, 4.962, 22.677], [2.374, 4.528, 19.65], [7.413, 10.213, 18.34], [7.709, 6.06, 11.706], [2.415, 6.822, 14.966], [1.405, 5.673, 17.176], [1.084, 4.099, 12.555], [6.722, 5.099, 17.662], [6.985, 3.413, 20.845], [8.958, 8.529, 11.893], [1.523, 6.056, 12.291]]}, "run_times": ["melt and quench of 2 cells with the learned potential PET-MAD, 64 runs (180 atoms): 3,535 to 6,091 s each on 4 vCPUs (AMD EPYC).", "r²SCAN relaxation, 128 runs (180 atoms): 208 to 1,401 s each on 16 vCPUs (AMD EPYC, Intel Xeon).", "HSE06 single point (180 atoms): 2,008 s on 16 vCPUs (AMD EPYC)."]}